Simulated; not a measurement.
{"formula": "Sb2AsS2", "space_group": "C2/m", "property": "point defect", "of": {"defect": "Br on S's site", "site": ["S", "4i", 0.2037, 0, 0.7369]}, "method": {"name": "DD-RSH-CAM supercell at one k-point, with the atoms held where r²SCAN+rVV10 left them after a search in PBEsol, and corrected for its size", "program": "VASP 6.6.1, with our DFT code for the band gap and the permittivities, and pydefect 0.10.1 for the correction", "known_error": "Seventeen donors' levels were 0.19 eV from measured ones on average, but the six deeper than 0.1 eV were 0.4 off and the worst 1.7."}, "notes": ["A DX centre isn't ruled out, since the search has missed that deep state of charge −1 in other such donors. Only the nearest neighbours are listed, so longer bonds may be left out.", "A shallow level's depth isn't the hybrid's own, since the model takes its mass and permittivity from the study in r²SCAN."], "caution": "The crystal's structure or ground state is in some doubt; see the notes after the results.", "values": {"host_band_gap_eV": 0.55, "stable_charges": [1, 0], "further_charges_may_be_stable": true, "transition_levels": [{"charges": "+1/0", "above_valence_band_eV": 0.55, "below_conduction_band_eV": 0.0, "kind": "shallow donor"}]}, "structure": {"cell": {"a": 10.886, "b": 3.95, "c": 12.747, "beta": 116.44}, "sites": [["Sb", "4i", 0.0499, 0, 0.3301], ["Sb", "4i", 0.1909, 0, 0.1011], ["As", "4i", 0.3949, 0, 0.5117], ["S", "4i", 0.2037, 0, 0.7369], ["S", "4i", 0.3996, 0, 0.0747]], "relaxed_in": "r²SCAN+rVV10", "starting_structure": "a measured one from the Crystallography Open Database"}, "ground_state": {"method": "r²SCAN+rVV10", "program": "our DFT code", "energy_above_hull_meV_per_atom": 0, "magnetic_order": "none"}, "notes_on_the_results": {"notes": ["Charges from +1 to −1 were calculated, in a supercell of 50 atoms whose images lie 10.9 Å apart. There, at one mean-value k-point, away from Γ, VASP relaxed ten defect structures with PBEsol, and then, with r²SCAN+rVV10, the best at each charge that the defect held. A relaxation stops, often at its first step in the second functional, once it is predicted to gain under 4 meV more in the first or 8 meV in the second, and that gain is counted. One that runs out of steps may have up to 50 meV left. The size correction (after Kumagai and Oba) uses a static permittivity of 15 to over 200 by axis. Of two sites it is on the one that is lowest at a charge of +1, by 0.17 eV in PBEsol. Its other charges were started only there, and on another site its levels may differ.", "VASP then ran DD-RSH-CAM on three of the defect's structures and on the perfect cell, with the atoms held. Those are the states that were stable in r²SCAN or might become so, and the hybrid hasn't tested any other charge. The valence-band top is the perfect cell's highest level, moved by r²SCAN's step from its k-point to the true top, and the gap of 0.5 eV is DD-RSH-CAM's by our DFT code. These values leave out spin–orbit coupling, which narrows the ground state's gap by 0.03 eV. DD-RSH-CAM's share of exact exchange falls from 100% at short range to 7% at long range, which is the inverse of the crystal's electronic permittivity, and is half way between at 0.4 Å.", "As the Fermi level rises through the gap, the defect's charge goes from +1 to 0. (+1/0) is shallow: no deeper state of its electron was found, and a hydrogen-like model with a calculated band mass of 0.22 free-electron masses binds it by under 0.01 eV. No negative state was found to be stable in the gap (though the crossing (+1/−1) lies only 0.15 eV inside the conduction band).", "Counting from the valence-band top, the study from r²SCAN+rVV10's energies, in HSE06's gap of 0.6 eV, has (+1/0) shallow, under 0.01 eV from the conduction-band bottom by a hydrogen-like model.", "At a charge of +1, it has 3 Sb at 2.94 to 3.00 Å and 2 As at 3.41 Å, where S had 3 Sb at 2.50 to 2.71 Å and 2 As at 3.47 Å.", "In DD-RSH-CAM some of the charge is in a band at a charge of 0, so that state is left out.", "These further numbers aren't settled. A state at a charge of 0 isn't counted, since some of the charge is in a band. If it is counted, then by DD-RSH-CAM's own states, at +1, 0 and −1, (+1/0) lies 0.38 eV inside the conduction band. The energy of so spread an electron depends on the cell. At its one k-point, the perfect crystal's lowest empty level lies 0.57 eV above the conduction-band bottom, and the electron gains up to 0.12 eV by exchange with itself.", "The remaining notes are on the crystal's structure and ground state.", "In r²SCAN+rVV10, a gap as narrow as this crystal's is often half the real one, or less."]}, "run_times": {"this_property": ["Our DFT code, r²SCAN DFPT permittivity and Born charges with their ground state (10 atoms, 180 k-points, 288-point k-mesh for the field's response in a reduced basis): 6.2 min on 16 vCPUs (Intel Xeon).", "Our DFT code, RPA@r²SCAN dielectric matrix at one q-point with its ground state (10 atoms, 3 k-points, 1,024 empty bands, 150 eV screening cutoff): 18 s on 16 vCPUs (AMD EPYC).", "Our DFT code, DD-RSH-CAM single point (10 atoms, 100 k-points): 65 min on 16 vCPUs (Intel Xeon).", "Our DFT code, DD-RSH-CAM's screened stand-in single point with band energies (10 atoms, 100 k-points, bands at 3 k-points): 2.1 h on 16 vCPUs (Intel Xeon).", "Our DFT code, r²SCAN single point, 2 runs (10 atoms): 4 s (36 k-points) and 11 s (180 k-points) on 4 vCPUs (AMD EPYC).", "Our DFT code, r²SCAN single point with band energies (10 atoms, 120 k-points, bands at 169 k-points): 8 s on 16 vCPUs (AMD EPYC).", "Our DFT code, r²SCAN single point with band energies, 4 runs (10 atoms): from 10 s (120 k-points, bands at 10 k-points) to 22 s (108 k-points, bands at 4 k-points) on 4 vCPUs, summing to 54 s.", "Our DFT code, HSE06 single point with band energies (10 atoms, 100 k-points, bands at 3 k-points): 41 min on 16 vCPUs (AMD EPYC).", "Our DFT code, r²SCAN DFPT Γ-point phonons, permittivity and Born charges with their ground state (10 atoms, 180 k-points, 288-point k-mesh for the field's response in a reduced basis): 28 min on 16 vCPUs (AMD EPYC).", "Our DFT code, r²SCAN DFPT Γ-point phonons with their ground state (10 atoms, 735 k-points): 35 min on 16 vCPUs (AMD EPYC).", "pydefect, finite-size charge corrections, 11 runs: 2 to 3 s each on 4 vCPUs (Intel Xeon), summing to 24 s.", "Its runs, timed or not, include those on the perfect crystal, and the semilocal search for the defect's structures."]}}